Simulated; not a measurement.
{"material": "Si₀.₃₁₂₅Ge₀.₅₉₃₇₅Sn₀.₀₉₃₇₅/Si₀.₉₀₆₂₅Ge₀.₀₉₃₇₅ on Ge(001)", "family": "junctions of silicon, germanium and tin", "design": {"substrate": "Ge", "face": "001", "first": "Si0.3125Ge0.59375Sn0.09375", "second": "Si0.90625Ge0.09375"}, "junction": "Si₀.₃₁₂₅Ge₀.₅₉₃₇₅Sn₀.₀₉₃₇₅/Si₀.₉₀₆₂₅Ge₀.₀₉₃₇₅ on Ge(001)", "substrate": "Ge", "face": "001", "method": "VASP. Each layer is strained to the substrate's lattice and relaxed in r²SCAN+rVV10. Its band edges are HSE06's, plus the shift that spin–orbit coupling gives the valence edge in r²SCAN. A superlattice of the two, relaxed in r²SCAN, lines them up. An alloy's conduction edge is the centre of its lowest unfolded valley. Its valence edge comes from the centre of its cell's three top levels, split again by the standard three-band formula, with its parents' calculated splitting under this strain and the cell's own strength of spin–orbit coupling.", "check_against_measurements": {"summary": "Against 19 measured junctions on (001), the barrier for holes missed by 0.10 eV on average, which passed narrowly. Most were measured by only one laboratory each, 17 have pure silicon as one side, and only three differ in tin, by up to 10%. The four barriers for electrons all join silicon to alloys with at most 35% germanium, so those in germanium-rich or tin alloys are unchecked, as are junctions of germanium with its tin alloys, the (110) face and the gaps.", "properties": {"barrier for holes": {"bar": "met", "least_change_taken_as_resolved": "0.2 eV"}, "barrier for electrons": {"bar": "missed, with only four measured junctions against the six needed, though those were 0.05 eV off on average", "least_change_taken_as_resolved": "0.2 eV"}}}, "limits": "The atoms are at rest and the interfaces abrupt. Each layer is taken as coherent and uniform, whether or not it could be grown so. This method's gaps are mostly too small, by up to about 0.3 eV in cubic III–V compounds, 0.5 in cubic II–VI ones and 0.9 in ZnO, so it can close a narrow gap that is really open. Against the centre of the top levels in cells of 256 atoms, in r²SCAN without spin–orbit coupling, an alloy's valence edge was mostly within 0.04 eV, but up to 0.12 too low in alloys of very unlike anions, whose highest, partly localised level lay up to 0.18 above it. The small cell also mixes the valleys, so the conduction edge can lie 0.3 eV above the cell's lowest level, and is then uncertain by about 0.1.", "definition": "A barrier is the step in energy that a carrier meets in passing from the first layer into the second, as the mean of the superlattice's two interfaces. For electrons it is the second layer's conduction edge less the first's, and for holes the first layer's valence edge less the second's.", "barriers_eV": {"HSE06": {"electrons": -0.7, "holes": 0.255}, "HSE06 with spin–orbit coupling": {"electrons": -0.7, "holes": 0.343}}, "alignment_as_calculated": "of type II, with electrons in the second layer and holes in the first, whose edges lie 0.14 eV apart (within the method's error of touching)", "first_layer": {"material": "Si0.3125Ge0.59375Sn0.09375", "cell": "one special quasirandom structure of 32 atoms", "unstrained_a_by_Vegards_law_A": 5.665, "mean_strain_in_plane_percent": -0.26, "strain_along_growth_axis_percent": 0.08, "mean_tensile_stress_in_plane_GPa": -0.2, "mean_bond_lengths_A": {"Ge–Ge": 2.451, "Ge–Sn": 2.577, "Si–Ge": 2.41, "Si–Si": 2.379, "Si–Sn": 2.553}, "band_gap_eV": {"HSE06": 0.928, "HSE06 with spin–orbit coupling": 0.838}, "HSE06_valleys_above_conduction_edge_eV": {"Δ": [0.02, 0.02, 0.0], "X": [0.09, 0.1, 0.09], "L": [0.09, 0.09, 0.11, 0.1], "Γ": [0.61]}, "splitting_of_top_two_valence_bands_from_its_parents_under_this_strain_eV": 0.025, "small_cells_own_highest_level_above_the_valence_edge_eV": 0.057, "structure_before_relaxing": {"cell_A": [[7.99, 0.0, 0.0], [0.0, 7.99, 0.0], [0.0, 0.0, 11.358]], "symbols": ["Si", "Ge", "Ge", "Ge", "Ge", "Si", "Ge", "Ge", "Sn", "Ge", "Si", "Ge", "Sn", "Ge", "Si", "Si", "Ge", "Si", "Ge", "Ge", "Ge", "Ge", "Ge", "Si", "Sn", "Ge", "Si", "Ge", "Ge", "Si", "Ge", "Si"], "positions_A": [[0.0, 0.0, 0.71], [1.998, 0.0, 2.13], [1.998, 1.998, 3.549], [0.0, 1.998, 4.969], [0.0, 0.0, 6.389], [1.998, 0.0, 7.809], [1.998, 1.998, 9.229], [0.0, 1.998, 10.648], [0.0, 3.995, 0.71], [1.998, 3.995, 2.13], [1.998, 5.993, 3.549], [0.0, 5.993, 4.969], [0.0, 3.995, 6.389], [1.998, 3.995, 7.809], [1.998, 5.993, 9.229], [0.0, 5.993, 10.648], [3.995, 0.0, 0.71], [5.993, 0.0, 2.13], [5.993, 1.998, 3.549], [3.995, 1.998, 4.969], [3.995, 0.0, 6.389], [5.993, 0.0, 7.809], [5.993, 1.998, 9.229], [3.995, 1.998, 10.648], [3.995, 3.995, 0.71], [5.993, 3.995, 2.13], [5.993, 5.993, 3.549], [3.995, 5.993, 4.969], [3.995, 3.995, 6.389], [5.993, 3.995, 7.809], [5.993, 5.993, 9.229], [3.995, 5.993, 10.648]]}, "structure_after_relaxing": {"cell_A": [[7.99, 0.0, 0.0], [0.0, 7.99, 0.0], [0.0, 0.0, 11.339]], "symbols": ["Si", "Ge", "Ge", "Ge", "Ge", "Si", "Ge", "Ge", "Sn", "Ge", "Si", "Ge", "Sn", "Ge", "Si", "Si", "Ge", "Si", "Ge", "Ge", "Ge", "Ge", "Ge", "Si", "Sn", "Ge", "Si", "Ge", "Ge", "Si", "Ge", "Si"], "positions_A": [[-0.026, -0.039, 0.695], [1.992, -0.035, 2.077], [2.012, 1.945, 3.557], [0.002, 1.893, 4.922], [0.032, -0.015, 6.399], [2.002, -0.034, 7.783], [2.031, 1.918, 9.201], [-0.008, 1.882, 10.589], [0.009, 4.033, 0.694], [2.004, 4.024, 2.297], [2.014, 6.04, 3.559], [-0.001, 6.103, 4.863], [-0.022, 4.012, 6.394], [2.081, 4.032, 7.91], [2.007, 6.075, 9.22], [0.02, 6.114, 10.55], [4.025, -0.014, 0.682], [6.001, -0.04, 2.075], [5.982, 1.912, 3.535], [3.997, 1.972, 4.998], [3.964, -0.016, 6.403], [5.99, -0.009, 7.757], [5.953, 1.973, 9.195], [3.997, 1.885, 10.583], [3.986, 4.007, 0.668], [5.986, 4.026, 2.287], [5.98, 6.069, 3.537], [4.001, 6.025, 4.941], [4.02, 4.017, 6.404], [5.907, 4.005, 7.887], [5.977, 6.019, 9.216], [3.97, 6.106, 10.549]]}}, "second_layer": {"material": "Si0.90625Ge0.09375", "cell": "one special quasirandom structure of 32 atoms", "unstrained_a_by_Vegards_law_A": 5.452, "mean_strain_in_plane_percent": 3.63, "strain_along_growth_axis_percent": -2.86, "mean_tensile_stress_in_plane_GPa": 6.0, "mean_bond_lengths_A": {"Ge–Ge": 2.466, "Si–Ge": 2.423, "Si–Si": 2.39}, "band_gap_eV": {"HSE06": 0.483, "HSE06 with spin–orbit coupling": 0.481}, "HSE06_valleys_above_conduction_edge_eV": {"Δ": [0.59, 0.59, 0.0], "X": [0.68, 0.69, 0.2], "L": [1.0, 0.99, 1.01, 1.0], "Γ": [2.31]}, "splitting_of_top_two_valence_bands_from_its_parents_under_this_strain_eV": 0.438, "small_cells_own_highest_level_above_the_valence_edge_eV": -0.012, "structure_before_relaxing": {"cell_A": [[7.99, 0.0, 0.0], [0.0, 7.99, 0.0], [0.0, 0.0, 10.544]], "symbols": ["Si", "Si", "Si", "Si", "Si", "Si", "Si", "Si", "Si", "Si", "Si", "Si", "Si", "Si", "Si", "Si", "Si", "Si", "Si", "Si", "Si", "Si", "Ge", "Si", "Si", "Si", "Si", "Si", "Si", "Ge", "Si", "Ge"], "positions_A": [[0.0, 0.0, 0.659], [1.998, 0.0, 1.977], [1.998, 1.998, 3.295], [0.0, 1.998, 4.613], [0.0, 0.0, 5.931], [1.998, 0.0, 7.249], [1.998, 1.998, 8.567], [0.0, 1.998, 9.885], [0.0, 3.995, 0.659], [1.998, 3.995, 1.977], [1.998, 5.993, 3.295], [0.0, 5.993, 4.613], [0.0, 3.995, 5.931], [1.998, 3.995, 7.249], [1.998, 5.993, 8.567], [0.0, 5.993, 9.885], [3.995, 0.0, 0.659], [5.993, 0.0, 1.977], [5.993, 1.998, 3.295], [3.995, 1.998, 4.613], [3.995, 0.0, 5.931], [5.993, 0.0, 7.249], [5.993, 1.998, 8.567], [3.995, 1.998, 9.885], [3.995, 3.995, 0.659], [5.993, 3.995, 1.977], [5.993, 5.993, 3.295], [3.995, 5.993, 4.613], [3.995, 3.995, 5.931], [5.993, 3.995, 7.249], [5.993, 5.993, 8.567], [3.995, 5.993, 9.885]]}, "structure_after_relaxing": {"cell_A": [[7.99, 0.0, 0.0], [0.0, 7.99, 0.0], [0.0, 0.0, 10.592]], "symbols": ["Si", "Si", "Si", "Si", "Si", "Si", "Si", "Si", "Si", "Si", "Si", "Si", "Si", "Si", "Si", "Si", "Si", "Si", "Si", "Si", "Si", "Si", "Ge", "Si", "Si", "Si", "Si", "Si", "Si", "Ge", "Si", "Ge"], "positions_A": [[0.008, -0.002, 0.672], [1.994, 0.001, 1.997], [1.994, 1.994, 3.311], [0.004, 1.994, 4.629], [0.004, -0.001, 5.948], [1.993, 0.002, 7.277], [1.997, 1.997, 8.607], [0.029, 1.994, 9.956], [0.004, 3.998, 0.666], [1.994, 3.995, 1.996], [1.998, 5.996, 3.304], [0.008, 5.996, 4.622], [0.029, 3.995, 5.927], [1.993, 3.993, 7.276], [1.972, 5.993, 8.585], [0.004, 5.997, 9.934], [3.988, 0.022, 0.693], [5.996, 0.004, 1.992], [5.996, 1.998, 3.316], [3.991, 1.994, 4.63], [3.991, -0.005, 5.954], [5.997, -0.022, 7.257], [5.993, 1.971, 8.628], [3.966, 1.994, 9.957], [3.991, 3.974, 0.687], [5.996, 3.991, 1.991], [5.992, 5.992, 3.309], [3.988, 5.995, 4.623], [3.966, 3.999, 5.933], [5.997, 4.018, 7.254], [6.018, 6.018, 8.605], [3.991, 5.997, 9.934]]}}, "superlattice_before_relaxing": {"cell_A": [[7.99, 0.0, 0.0], [0.0, 7.99, 0.0], [0.0, 0.0, 32.897]], "symbols": ["Si", "Ge", "Ge", "Ge", "Ge", "Si", "Ge", "Ge", "Sn", "Ge", "Si", "Ge", "Sn", "Ge", "Si", "Si", "Ge", "Si", "Ge", "Ge", "Ge", "Ge", "Ge", "Si", "Sn", "Ge", "Si", "Ge", "Ge", "Si", "Ge", "Si", "Si", "Ge", "Ge", "Ge", "Sn", "Ge", "Si", "Ge", "Ge", "Si", "Ge", "Ge", "Sn", "Ge", "Si", "Ge", "Si", "Si", "Si", "Si", "Si", "Si", "Si", "Si", "Si", "Si", "Si", "Si", "Si", "Si", "Si", "Si", "Si", "Si", "Si", "Si", "Si", "Si", "Ge", "Si", "Si", "Si", "Si", "Si", "Si", "Ge", "Si", "Ge", "Si", "Si", "Si", "Si", "Si", "Si", "Si", "Si", "Si", "Si", "Si", "Si", "Si", "Si", "Si", "Si"], "positions_A": [[7.965, 7.952, 0.695], [1.992, 7.955, 2.077], [2.012, 1.945, 3.557], [0.002, 1.893, 4.922], [0.032, 7.976, 6.399], [2.002, 7.956, 7.783], [2.031, 1.918, 9.201], [7.983, 1.882, 10.589], [0.009, 4.033, 0.694], [2.004, 4.024, 2.297], [2.014, 6.04, 3.559], [7.989, 6.103, 4.863], [7.968, 4.012, 6.394], [2.081, 4.032, 7.91], [2.007, 6.075, 9.22], [0.02, 6.114, 10.55], [4.025, 7.976, 0.682], [6.001, 7.95, 2.075], [5.982, 1.912, 3.535], [3.997, 1.972, 4.998], [3.964, 7.974, 6.403], [5.99, 7.982, 7.757], [5.953, 1.973, 9.195], [3.997, 1.885, 10.583], [3.986, 4.007, 0.668], [5.986, 4.026, 2.287], [5.98, 6.069, 3.537], [4.001, 6.025, 4.941], [4.02, 4.017, 6.404], [5.907, 4.005, 7.887], [5.977, 6.019, 9.216], [3.97, 6.106, 10.549], [7.965, 7.952, 12.034], [1.992, 7.955, 13.416], [2.012, 1.945, 14.896], [0.002, 1.893, 16.261], [0.009, 4.033, 12.034], [2.004, 4.024, 13.636], [2.014, 6.04, 14.898], [7.989, 6.103, 16.203], [4.025, 7.976, 12.021], [6.001, 7.95, 13.414], [5.982, 1.912, 14.874], [3.997, 1.972, 16.337], [3.986, 4.007, 12.007], [5.986, 4.026, 13.627], [5.98, 6.069, 14.876], [4.001, 6.025, 16.28], [0.008, 7.988, 17.681], [1.994, 0.001, 19.006], [1.994, 1.994, 20.32], [0.004, 1.994, 21.638], [0.004, 7.989, 22.957], [1.993, 0.002, 24.286], [1.997, 1.997, 25.616], [0.029, 1.994, 26.965], [0.004, 3.998, 17.675], [1.994, 3.995, 19.005], [1.998, 5.996, 20.313], [0.008, 5.996, 21.631], [0.029, 3.995, 22.935], [1.993, 3.993, 24.285], [1.972, 5.993, 25.594], [0.004, 5.997, 26.943], [3.988, 0.022, 17.702], [5.996, 0.004, 19.0], [5.996, 1.998, 20.325], [3.991, 1.994, 21.639], [3.991, 7.985, 22.963], [5.997, 7.968, 24.266], [5.993, 1.971, 25.637], [3.966, 1.994, 26.966], [3.991, 3.974, 17.696], [5.996, 3.991, 18.999], [5.992, 5.992, 20.318], [3.988, 5.995, 21.632], [3.966, 3.999, 22.942], [5.997, 4.018, 24.263], [6.018, 6.018, 25.614], [3.991, 5.997, 26.943], [0.008, 7.988, 28.273], [1.994, 0.001, 29.598], [1.994, 1.994, 30.912], [0.004, 1.994, 32.23], [0.004, 3.998, 28.267], [1.994, 3.995, 29.597], [1.998, 5.996, 30.905], [0.008, 5.996, 32.223], [3.988, 0.022, 28.294], [5.996, 0.004, 29.592], [5.996, 1.998, 30.917], [3.991, 1.994, 32.231], [3.991, 3.974, 28.288], [5.996, 3.991, 29.591], [5.992, 5.992, 30.91], [3.988, 5.995, 32.224]]}, "superlattice_after_relaxing": {"cell_A": [[7.99, 0.0, 0.0], [0.0, 7.99, 0.0], [0.0, 0.0, 32.897]], "symbols": ["Si", "Ge", "Ge", "Ge", "Ge", "Si", "Ge", "Ge", "Sn", "Ge", "Si", "Ge", "Sn", "Ge", "Si", "Si", "Ge", "Si", "Ge", "Ge", "Ge", "Ge", "Ge", "Si", "Sn", "Ge", "Si", "Ge", "Ge", "Si", "Ge", "Si", "Si", "Ge", "Ge", "Ge", "Sn", "Ge", "Si", "Ge", "Ge", "Si", "Ge", "Ge", "Sn", "Ge", "Si", "Ge", "Si", "Si", "Si", "Si", "Si", "Si", "Si", "Si", "Si", "Si", "Si", "Si", "Si", "Si", "Si", "Si", "Si", "Si", "Si", "Si", "Si", "Si", "Ge", "Si", "Si", "Si", "Si", "Si", "Si", "Ge", "Si", "Ge", "Si", "Si", "Si", "Si", "Si", "Si", "Si", "Si", "Si", "Si", "Si", "Si", "Si", "Si", "Si", "Si"], "positions_A": [[7.964, 7.977, 0.739], [1.998, 7.957, 2.105], [2.016, 1.946, 3.588], [0.007, 1.89, 4.959], [0.035, 7.974, 6.437], [2.003, 7.954, 7.818], [2.034, 1.913, 9.236], [7.983, 1.882, 10.617], [-0.008, 4.003, 0.73], [2.0, 4.024, 2.32], [2.012, 6.04, 3.585], [7.991, 6.105, 4.897], [7.968, 4.013, 6.43], [2.083, 4.033, 7.948], [2.01, 6.078, 9.256], [0.021, 6.113, 10.576], [4.028, 7.978, 0.695], [5.996, 7.96, 2.108], [5.978, 1.906, 3.586], [3.992, 1.972, 5.04], [3.962, 7.971, 6.437], [5.988, 7.98, 7.792], [5.947, 1.971, 9.23], [3.994, 1.876, 10.626], [4.006, 4.001, 0.723], [5.993, 4.018, 2.348], [5.982, 6.075, 3.569], [3.999, 6.026, 4.968], [4.02, 4.02, 6.438], [5.903, 4.006, 7.924], [5.973, 6.02, 9.254], [3.966, 6.113, 10.592], [7.962, 7.949, 12.054], [1.963, 7.954, 13.461], [1.988, 1.947, 14.935], [-0.014, 1.971, 16.338], [0.017, 4.035, 12.058], [2.003, 4.025, 13.672], [1.995, 6.037, 14.94], [7.982, 6.025, 16.294], [4.022, 7.974, 12.083], [6.025, 7.947, 13.457], [6.003, 1.93, 14.885], [4.009, 1.962, 16.318], [3.977, 4.006, 12.034], [5.986, 4.032, 13.633], [5.996, 6.053, 14.907], [4.004, 6.036, 16.285], [-0.007, 7.984, 17.702], [1.999, -0.001, 18.985], [2.001, 2.001, 20.28], [0.006, 2.0, 21.598], [0.007, 7.993, 22.923], [1.995, 0.004, 24.257], [1.999, 2.005, 25.579], [0.033, 2.003, 26.922], [-0.008, 4.007, 17.649], [2.002, 3.999, 18.95], [2.0, 5.991, 20.281], [0.013, 5.992, 21.604], [0.032, 3.994, 22.902], [1.994, 3.992, 24.247], [1.974, 5.987, 25.557], [0.007, 5.988, 26.901], [4.003, -0.004, 17.7], [5.992, -0.004, 19.009], [5.99, 2.006, 20.297], [3.99, 1.999, 21.61], [3.99, 7.987, 22.932], [5.997, 7.97, 24.236], [5.993, 1.979, 25.603], [3.963, 2.006, 26.931], [4.004, 4.005, 17.631], [5.989, 4.003, 18.968], [5.991, 5.986, 20.309], [3.984, 5.993, 21.608], [3.965, 3.999, 22.911], [5.998, 4.018, 24.224], [6.018, 6.011, 25.579], [3.989, 5.985, 26.911], [0.013, 7.989, 28.204], [1.992, 0.0, 29.527], [1.985, 1.952, 30.885], [-0.007, 1.871, 32.208], [0.008, 3.996, 28.245], [1.984, 3.992, 29.603], [1.99, 6.034, 30.873], [-0.01, 6.115, 32.18], [3.984, 0.024, 28.231], [6.0, 0.007, 29.5], [6.007, 1.955, 30.867], [4.003, 1.903, 32.158], [3.989, 3.971, 28.285], [6.008, 3.986, 29.579], [6.001, 6.032, 30.843], [4.006, 6.081, 32.14]]}, "run_times": ["r²SCAN+rVV10 relaxation of a strained layer in VASP, 2 runs (32 atoms): 926 to 1,660 s each on 16 vCPUs (AMD EPYC).", "r²SCAN and HSE06 levels of a strained layer in VASP, 2 runs (32 atoms): 500 to 1,865 s each on 16 vCPUs (Intel Xeon).", "r²SCAN levels of a strained layer, without and with spin–orbit coupling, in VASP, 2 runs (32 atoms): 320 to 837 s each on 16 vCPUs (AMD EPYC).", "r²SCAN relaxation of the superlattice in VASP (96 atoms): 836 s on 60 vCPUs (AMD EPYC)."]}